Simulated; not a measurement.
{"formula": "NaBa3NpO6", "space_group": "R-3c", "property": "Mössbauer parameters", "of": {"nucleus": "237Np"}, "method": {"name": "r²SCAN", "program": "dft", "known_error": "In our tests its isomer shifts missed 6 measured ones by 6 mm/s on average, of a range of 92."}, "notes": ["The parameters are for atoms at rest. They are calculated with harder PAW data than usual. Velocities are for the γ ray of 59.54 keV. They are calculated without the U, on the structure and in the magnetic order that r²SCAN+U gave. The coupling is eQVzz, for the ground level's tabulated quadrupole moment Q of +3886 mb (Stone, IAEA, INDC(NDS)-0833, 2021).", "The isomer shift is against NpAl₂, from the density at the nucleus by a straight line that is fitted to the measured shifts of 6 sites. So few sites, of which only one is in a metal, make the known error itself unsure. The one of Np(VI) was missed by 16 mm/s when it was left out of the fit. We haven't compared this nucleus's calculated couplings with measured ones.", "Spin–orbit coupling is left out, which can move the gradients at and beside Np. In our tests it moved some heavy elements' by next to nothing, and Bi's in Bi₂Se₃ by over half.", "The gradients are those of the magnetic state, whose order, uneven filling of the orbitals or slight distortion can give a site a gradient or an asymmetry that the structure's symmetry forbids.", "The remaining notes are on the crystal's structure and ground state.", "The ground state's moments on neptunium are the spins alone, without the orbital moments that spin–orbit coupling brings. The real moments on neptunium, and their order, may be quite different, or they may vanish.", "With spin–orbit coupling a gap in r²SCAN+U is usually too narrow, so it needn't be nearer the real one than the gap without.", "r²SCAN+U can choose the wrong magnetic order, or give one to a crystal that really has none."], "caution": "The crystal's structure or ground state is in some doubt; see the notes after the results.", "structure": {"cell": {"a": 10.553, "c": 12.201}, "sites": [["Na", "6a", 0, 0, 0.25], ["Ba", "18e", 0.3472, 0, 0.25], ["Np", "6b", 0, 0, 0], ["O", "36f", 0.0254, 0.1774, 0.3971]], "relaxed_in": "r²SCAN+U (U = 1 eV on Np)", "starting_structure": "a guess, made by putting other elements into another crystal's structure, and relaxing or resizing it with learned potentials"}, "values": {"sites": {"Np": {"isomer_shift_mm_per_s": -38, "quadrupole_coupling_mm_per_s": null}}}, "ground_state": {"method": "r²SCAN+U", "program": "dft", "energy_above_hull_meV_per_atom": 0, "magnetic_order": "ferromagnetic", "kind_of_order_is_decided_in_this_method": false}, "notes_on_the_results": {"notes": ["At Np the calculation gives a quadrupole coupling eQVzz of +30.03 mm/s, from Vzz = +15.3 along c and η = 0, with Vzz in 10²¹ V/m².", "No quadrupole coupling is given as a value, since the f shell may be partly filled, and this calculation can't be relied on for which of its orbitals are filled.", "No hyperfine field is given, since at Np it usually comes mostly from the 5f electrons' orbital moment, which needs spin–orbit coupling.", "The remaining notes are on the crystal's structure and ground state.", "The magnetic order is undecided, since the lowest states are too close to rank with confidence.", "The gap depends on the order: in r²SCAN+U and on the same k-points, another state, with opposed spins and no net moment, has a gap that is 0.18 eV wider.", "The electrons with a U may settle in several states, and this is the lowest that a search found in this cell."]}, "run_times": {"this_property": ["r²SCAN single point (22 atoms, 32 k-points, spin-polarised): 92 s on 4 vCPUs (Intel Xeon).", "r²SCAN single point (22 atoms, 108 k-points, spin-polarised): 16 s on 16 vCPUs (AMD EPYC).", "r²SCAN single point with electric field gradients (22 atoms, 108 k-points, spin-polarised, 800 eV cutoff): 59 s on 16 vCPUs (Intel Xeon).", "Together these used 26 vCPU-minutes."]}}